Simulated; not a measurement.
{"formula": "Ag2HgSnSeS3", "space_group": "Cm", "property": "Seebeck coefficient against doping and temperature", "of": {"carriers": "holes"}, "method": {"name": "Boltzmann equation at a constant relaxation time, on r²SCAN's bands with spin–orbit coupling and without rVV10", "program": "The DFT code and BoltzTraP2 26.3.1", "known_error": "In our tests on 18 doped crystals with gaps under 1 eV in r²SCAN, it missed 76 measured coefficients by 24 μV/K in the median, and nine in ten by under 100."}, "notes": ["BoltzTraP2 interpolated the bands from 410 k-points that symmetry leaves distinct, and misses further points near the edges by about 1 meV.", "The undoped values hang on the gap, and the coefficient above all on the assumption that electrons and holes have the same relaxation time. At 300 K they hold only for a perfect crystal, since a real one's defects can outnumber so few carriers.", "Each mass is that of one parabolic band with as many holes and the same conductivity or Seebeck coefficient. Those are of the holes alone, and count the undoped crystal's own among them.", "The values without an axis are for grains of all orientations side by side. In so low a symmetry the axes are the conductivity's principal ones, which are found anew at each doping and temperature.", "While one sign of carrier conducts, the coefficient depends on how the relaxation time changes with energy, and not on its length. The second set of values has scattering in proportion to the density of states, which in doped crystals missed measurements by more, nearly always falling short, and sometimes had the wrong sign.", "Doping only moves the Fermi level in the static crystal's bands, which is crude at 10²¹ per cm³. Phonon drag and polarons are left out, and whether the crystal can be so doped or so heated isn't calculated.", "The remaining notes are on the crystal's structure and ground state.", "r²SCAN+rVV10 puts Cu's and Ag's filled d levels too high, so such a compound's gap is typically 0.6 to 1.1 eV too narrow, and can close."], "caution": "Some of these results are doubtful; see the notes after them.", "values": {"net_doping_per_cm3": [1e+18, 1e+19, 1e+20, 1e+21], "seebeck_coefficient_microvolt_per_K": {"300 K": [480, 318, 162, 79], "600 K": [-101, 287, 278, 133], "900 K": [-92, -6, 304, 170]}, "seebeck_coefficient_with_scattering_by_density_of_states_microvolt_per_K": {"300 K": [-192, 212, 71, 25], "600 K": [-171, -254, 27, 55], "900 K": [-105, -134, -201, 47]}, "seebeck_coefficient_by_axis_microvolt_per_K": {"best conducting": {"300 K": [480, 303, 146, 78], "600 K": [-23, 336, 265, 126], "900 K": [-38, 73, 305, 157]}, "second": {"300 K": [495, 339, 173, 74], "600 K": [-187, 276, 281, 129], "900 K": [-138, -88, 298, 166]}, "third": {"300 K": [433, 406, 236, 90], "600 K": [-118, 142, 332, 163], "900 K": [-109, -36, 310, 208]}}, "conductivity_over_relaxation_time_1e18_per_ohm_m_s": {"300 K": [0.043, 0.4, 3.4, 26], "600 K": [0.39, 0.39, 2.9, 24], "900 K": [1.5, 1.2, 2.6, 22]}, "conductivity_over_relaxation_time_by_axis_1e18_per_ohm_m_s": {"best conducting": {"300 K": [0.09, 0.85, 6.6, 43], "600 K": [0.47, 0.67, 5.2, 40], "900 K": [1.7, 1.5, 4.4, 35]}, "second": {"300 K": [0.029, 0.28, 2.6, 21], "600 K": [0.36, 0.31, 2.3, 19], "900 K": [1.5, 1.1, 2.1, 17]}, "third": {"300 K": [0.0092, 0.08, 0.94, 13], "600 K": [0.33, 0.21, 1.2, 13], "900 K": [1.3, 1.0, 1.4, 13]}}, "undoped_seebeck_coefficient_microvolt_per_K": {"300 K": -266, "600 K": -137, "900 K": -98}, "undoped_seebeck_coefficient_with_scattering_by_density_of_states_microvolt_per_K": {"300 K": -331, "600 K": -153, "900 K": -101}, "undoped_seebeck_coefficient_by_axis_microvolt_per_K": {"best conducting": {"300 K": -172, "600 K": -80, "900 K": -48}, "second": {"300 K": -372, "600 K": -193, "900 K": -140}, "third": {"300 K": -288, "600 K": -151, "900 K": -114}}, "undoped_conductivity_over_relaxation_time_1e18_per_ohm_m_s": {"300 K": 0.022, "600 K": 0.46, "900 K": 1.5}, "undoped_conductivity_over_relaxation_time_by_axis_1e18_per_ohm_m_s": {"best conducting": {"300 K": 0.027, "600 K": 0.54, "900 K": 1.7}, "second": {"300 K": 0.021, "600 K": 0.45, "900 K": 1.5}, "third": {"300 K": 0.017, "600 K": 0.39, "900 K": 1.4}}, "undoped_carriers_of_each_sign_per_cm3": {"300 K": 5.8e+16, "600 K": 1.7e+18, "900 K": 7.4e+18}, "fermi_level_below_the_valence_band_top_eV": {"300 K": [-0.09, -0.03, 0.05, 0.18], "600 K": [-0.21, -0.13, -0.01, 0.16], "900 K": [-0.29, -0.24, -0.09, 0.12]}, "conductivity_mass_in_electron_masses": {"300 K": [0.68, 0.7, 0.83, 1.1], "600 K": [0.94, 0.94, 0.99, 1.2], "900 K": [1.1, 1.1, 1.2, 1.3]}, "seebeck_mass_in_electron_masses": {"300 K": [1.2, 1.2, 1.5, 2.7], "600 K": [1.9, 1.9, 2.0, 2.6], "900 K": [2.2, 2.2, 2.3, 2.5]}, "highest_power_factor_over_relaxation_time_1e10_W_per_m_K2_s": {"300 K": 16, "600 K": 43, "900 K": 62}, "doping_at_that_power_factor_per_cm3": {"300 K": 1e+21, "600 K": 1e+21, "900 K": 1e+21}, "seebeck_coefficient_at_that_power_factor_microvolt_per_K": {"300 K": 79, "600 K": 133, "900 K": 170}, "with_a_coefficient_of_at_least_100_microvolt_per_K": {"highest_power_factor_over_relaxation_time_1e10_W_per_m_K2_s": {"300 K": 14}, "doping_at_that_power_factor_per_cm3": {"300 K": 5e+20}, "seebeck_coefficient_at_that_power_factor_microvolt_per_K": {"300 K": 101}}, "gap_of_these_bands_eV": 0.22}, "structure": {"cell": {"a": 8.248, "b": 8.095, "c": 7.247, "beta": 124.25}, "sites": [["Ag", "4b", 0, 0.2255, 0], ["Hg", "2a", 0.467, 0, 0.4842], ["Sn", "2a", 0.9743, 0, 0.4834], ["Se", "2a", 0.3469, 0, 0.7519], ["S", "2a", 0.8492, 0, 0.7147], ["S", "4b", 0.3644, 0.2616, 0.2384]], "relaxed_in": "r²SCAN+rVV10", "starting_structure": "a calculated one from the Open Quantum Materials Database"}, "ground_state": {"method": "r²SCAN+rVV10", "program": "dft", "energy_above_hull_meV_per_atom": 31, "magnetic_order": "none"}, "notes_on_the_results": {"notes": ["The undoped crystal's own electrons and holes change the coefficient by 10 μV/K or more up to 10¹⁸ per cm³ at 300 K, up to 10¹⁹ at 600 K and up to 10²⁰ at 900 K, and the second set's often at heavier doping and lower temperature too. Those values, of which some even have their sign reversed, hang on the gap, and on giving electrons and holes the same relaxation time. r²SCAN usually makes a gap too narrow. HSE06 gives these bands a gap of 0.83 eV.", "The bands have a gap of 0.22 eV, against a gap of 0.22 eV without spin–orbit coupling.", "Within 0.3 eV of their top, the valence bands have maxima at Γ (one valley), at Γ (one valley, 0.08 eV lower) and at Γ (one valley, 0.28 eV lower).", "The highest power factor is sought among the dopings of 10¹⁷ to 10²¹ per cm³ that give the coefficient the carriers' own sign, and leave the Fermi level within 0.5 eV of the gap. At 300, 600 and 900 K it is still rising at one of those limits. At 300 K its coefficient is under 100 μV/K in size, so the carriers' own conduction of heat would leave a poor thermoelectric."]}, "run_times": {"this_property": ["r²SCAN single point, 2 runs (8 atoms): 11 s (60 k-points) and 26 s (200 k-points) on 4 vCPUs (AMD EPYC).", "r²SCAN single point with band energies (8 atoms, 128 k-points, bands at 172 k-points): 17 s on 16 vCPUs (AMD EPYC).", "r²SCAN single point with band energies (8 atoms, 128 k-points, bands at 5 k-points): 18 s on 4 vCPUs (AMD EPYC).", "r²SCAN+SOC single point with band energies, 4 runs (8 atoms, 100 k-points): from 23 s (bands at 33 k-points) to 58 s (bands at 211 k-points) on 16 vCPUs (AMD EPYC), summing to 2.5 min.", "BoltzTraP2, band interpolation and Boltzmann transport (8 atoms, 10 bands, 410 irreducible k-points): 16 s on 4 vCPUs (AMD EPYC).", "BoltzTraP2, band interpolation and search for valleys (8 atoms, 10 bands, 410 irreducible k-points): 20 s on 4 vCPUs (AMD EPYC).", "Together these used 51 vCPU-minutes."]}}